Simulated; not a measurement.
{"formula": "CrAl2", "space_group": "Cmcm", "property": "optical response and colour of a metal", "method": {"name": "r²SCAN", "program": "dft", "known_error": "In our tests on 21 metals, its reflectance near 633 nm missed the measured one by 4 percentage points in the median, but by 19 to 28 in copper, TiN and AuAl₂, and in an earlier test by 38 in VN."}, "notes": ["The spectrum is that of independent particles, without local fields or spin–orbit coupling. The free electrons' damping isn't calculated, but taken as 0.1 eV. The transitions between bands are smeared by 0.1 eV, and their lifetimes, which would smooth peaks and dips, are left out.", "A reflectance is a flat surface's at normal incidence, and the colour is that of its mirror reflection in daylight. They and ε are means over polarisations. The film is free-standing and has that mean ε, and the sunlight is AM1.5G. The sphere is far smaller than the wavelength, and a value for a range is a mean over photon energy.", "These are the figures of the magnetic order that is given, and can change much with that order. The plasma energy and colour can be far off if the moments are false.", "The lowest plasmon is taken as the first energy at which ε₁ rises through zero with an ε₂ under 2, or under 5 if that zero is sharp. The strongest peak of energy loss can lie far higher. Over 8 eV ε₁ often grazes zero, so the plasmon can be many eV wide, and another zero could have counted. Its energy hasn't been tested against measurement.", "The remaining notes are on the crystal's structure and ground state.", "r²SCAN puts the magnetic metals Cr, Fe and Co too low in energy beside many of their compounds, so one that has been made can seem unstable, most of all where that element is among its competing phases.", "r²SCAN can give a metal moments that are too large, or that the real one lacks, and can choose the wrong order."], "structure": {"cell": {"a": 3.135, "b": 13.035, "c": 4.146}, "sites": [["Cr", "4c", 0, 0.0937, 0.25], ["Al", "4c", 0, 0.4306, 0.25], ["Al", "4c", 0, 0.754, 0.25]], "relaxed_in": "r²SCAN", "starting_structure": "a calculated one from the Alexandria database"}, "values": {"unscreened_plasma_energy_of_free_electrons_eV": 3.69, "least_unscreened_plasma_energy_over_polarisations_eV": 0.92, "polarisation_of_plasmon_and_onset": "along c", "lowest_plasmon_eV": 17.98, "interband_onset_eV": null, "reflectance_percent": {"450 nm": 46, "550 nm": 53, "633 nm": 52, "650 nm": 52}, "permittivity_at_633_nm": {"ε1": 7.3, "ε2": 23}, "interband_ε2": {"0.5 eV": 14, "0.75 eV": 20, "1 eV": 22, "1.25 eV": 25, "1.5 eV": 27, "2 eV": 23, "3 eV": 15, "5 eV": 16}, "colour_CIELAB": {"L*": 77, "a*": -2, "b*": 5, "C*": 6}, "sunlight_absorbed_by_an_opaque_piece_percent": 47, "daylight_through_a_10_nm_film_percent": 21, "width_of_hyperbolic_range_eV": 0.28, "absorption_of_a_small_sphere_in_water_um2_per_um3": {"400 to 700 nm": 12, "700 to 1350 nm": 4.5}, "mean_interband_ε2_from_800_to_2500_nm": 22}, "ground_state": {"method": "r²SCAN", "program": "dft", "energy_above_hull_meV_per_atom": 84, "magnetic_order": "antiferromagnetic"}, "notes_on_the_results": {"notes": ["The free electrons' plasma energy is 3.69 eV (4.4 along a, 0.9 along b and 4.5 along c). The plasmon is given for light polarised along c, where the crystal conducts best. That polarisation's ε₁ first rises through zero at 0.92 eV, but with an ε₂ of 21 that is too damped to count as a plasmon. The lowest zero that is sharp, or has little loss, is the plasmon at 17.98 eV.", "Up to 8 eV, the mean ε₂ of the transitions between bands has a local peak of 27 at 1.4 eV. For light polarised along c, the ε₂ of the transitions between bands is already over 1 at 0.3 eV, the lowest energy that is looked at, so no onset is given. A clear window, in which it stays under 1 just above the plasmon, is looked for only where the plasmon lies under 5 eV.", "At 633 nm, depending on the polarisation, it reflects 52% along a, 54% along b and 49% along c, a contrast of 5 points.", "The absorption of a small sphere of it in water has no strong, clear peak between 0.5 and 5 eV, but rises to 33 μm² per μm³ by 5 eV. The sphere's plasmon needs ε₁ near −3.5 and a small ε₂.", "From 0.3 eV, the lowest energy that is looked at, to 0.58 eV the crystal is hyperbolic: ε₁ is negative for one polarisation and positive for another, and in both larger in size than ε₂. The loss matters least at 0.32 eV, where ε is −138 + 75i along a, 35 + 10i along b and −147 + 73i along c. Its upper end is set by the negative ε₁, and just beyond it ε is −25 + 25i along a.", "The remaining notes are on the crystal's structure and ground state.", "Another structure of this formula, one from Alexandria in space group Pnma, lies 19 meV per atom below the crystal."]}, "run_times": {"this_property": ["r²SCAN single point with independent-particle optics (12 atoms, 540 k-points, 270-point k-mesh for the optics, 115 bands, k·p interpolation between the k-points, spin-polarised): 49 s on 16 vCPUs (Intel Xeon)."]}}